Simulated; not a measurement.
{"formula": "LaNi2SnSb", "space_group": "P4/nmm", "property": "plasma frequency and Fermi velocity", "method": {"name": "r²SCAN", "program": "The DFT code and BoltzTraP2 26.3.1", "known_error": "In our tests on 28 metals, its plasma frequencies missed the measured ones by 13% in the median and were mostly too high, most of all in the magnets Fe and FeSn, at 1.7 and 2.6 times the measured."}, "notes": ["BoltzTraP2 interpolated the bands from 252 irreducible k-points. The sums over the Fermi surface are at 300 K, without spin–orbit coupling. The plasma frequency is Drude's, unscreened. All electrons are taken to have one mean free path λ, which isn't calculated. Correlations that make electrons heavier are left out."], "structure": {"origin_choice": 2, "cell": {"a": 4.42, "c": 10.278}, "sites": [["La", "2c", 0.25, 0.25, 0.2397], ["Ni", "2a", 0.75, 0.25, 0], ["Ni", "2c", 0.25, 0.25, 0.6293], ["Sn", "2b", 0.75, 0.25, 0.5], ["Sb", "2c", 0.25, 0.25, 0.8742]], "relaxed_in": "r²SCAN", "starting_structure": "a calculated one from the Open Quantum Materials Database"}, "values": {"plasma_frequency_eV": 4.32, "rms_fermi_velocity_1e5_m_per_s": 5.44, "resistivity_times_mean_free_path_1e-16_ohm_m2": 15.2, "lowest_plasma_frequency_eV": 3.77, "highest_plasma_frequency_eV": 4.57, "resistivity_times_mean_free_path_along_best_axis_1e-16_ohm_m2": 13.4, "resistivity_times_mean_free_path_along_worst_axis_1e-16_ohm_m2": 20.9}, "ground_state": {"method": "r²SCAN", "program": "dft", "energy_above_hull_meV_per_atom": 8, "magnetic_order": "none"}, "notes_on_the_results": {"notes": ["The plasma frequency is 4.57 eV in the ab plane and 3.77 along c, with a root mean square of 4.32. On their own k-mesh, these sums have 0.48 states per eV and atom at the Fermi level.", "The resistivity times λ is 13.4 × 10⁻¹⁶ Ω m² in the ab plane and 20.9 along c, with a harmonic mean of 15.2."]}, "run_times": {"this_property": ["r²SCAN single point with band energies (10 atoms, 256 k-points, bands at 50 k-points): 21 s on 4 vCPUs (AMD EPYC).", "r²SCAN single point with band energies, 4 runs (10 atoms, 256 k-points): from 12 s (bands at 115 k-points) to 24 s (bands at 320 k-points) on 16 vCPUs (AMD EPYC), summing to 72 s.", "BoltzTraP2, band interpolation and Boltzmann transport, 3 runs (10 atoms, 6 bands): from 3 s (252 irreducible k-points) to 6 s (115 irreducible k-points) on 4 vCPUs (AMD EPYC), summing to 14 s.", "Together these used 22 vCPU-minutes."]}}